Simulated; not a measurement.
{"formula": "Y4GaAl", "space_group": "C2/c", "property": "Bader charges", "method": {"name": "r²SCAN, with Bader's analysis of the density", "program": "our DFT code", "known_error": "In our tests on over 100 crystals, our DFT code's and VASP's mean charges of an element differed by 0.01 e in the median, and by about 0.3 e at most, in perchlorates, where our DFT code's match a calculation with all the electrons."}, "notes": ["A Bader charge is not an oxidation state: in a salt it's usually smaller, and in an alloy it also counts how the atoms share the space.", "Our own script averages the atoms' charges, and gives any maximum of the density on a bond between two like atoms of a non-metal or metalloid to those atoms.", "Electrons between the atoms, as in an electride, count as an atom's unless the density has a maximum there."], "caution": "The crystal's structure or ground state is in some doubt; see the notes after the results.", "structure": {"cell": {"a": 9.034, "b": 13.627, "c": 6.112, "beta": 116.6}, "sites": [["Y", "8f", 0.1227, 0.181, 0.0834], ["Y", "8f", 0.2016, 0.4293, 0.3034], ["Ga", "4e", 0, 0.0018, 0.25], ["Al", "4e", 0, 0.628, 0.25]], "relaxed_in": "r²SCAN", "starting_structure": "a calculated one from the Alexandria database"}, "values": {"mean_charges_e": {"Y": 1.16, "Ga": -2.17, "Al": -2.48}, "mean_basin_volumes_Å3": {"Y": 23.0, "Ga": 33.0, "Al": 43.3}}, "ground_state": {"method": "r²SCAN", "program": "our DFT code", "energy_above_hull_meV_per_atom": 85, "magnetic_order": "ferromagnetic", "kind_of_order_is_decided_in_this_method": false}, "notes_on_the_results": {"notes": ["The remaining notes are on the crystal's structure and ground state.", "The magnetic order is undecided, since the lowest states are too close to rank with confidence. DFT often gives a metal weak moments that the real one lacks, so this one's may not be real."]}, "run_times": {"this_property": ["Our DFT code, r²SCAN single point with Bader charges, 2 runs (12 atoms, 288 k-points, spin-polarised): 76 s to 2.7 min each on 16 vCPUs (AMD EPYC)."]}}